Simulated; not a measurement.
{"formula": "Zr2CoAl3", "space_group": "R-3m", "property": "magnetic ground state among collinear orders", "method": {"name": "r²SCAN", "program": "dft", "known_error": "On metals of V to Ni other than oxides and halides in our tests, it told rightly whether a magnet has a net moment or is an antiferromagnet in 82 of 96, made strong magnets' net moments 14% too large on average, and gave moments to 13 of 22 that have no magnetic order. Its competing phases and elements may have used any of our builds. Put on one zero, their energies agreed within 0.13 meV per atom in nine of ten, but about one magnetic run in fifty ended in another state."}, "notes": ["The moments are spins alone, and a site's is that within a sphere whose radius is about 0.4 of its atom's shortest bond.", "r²SCAN puts the magnetic metals Cr, Fe and Co too low in energy beside many of their compounds, so one that has been made can seem unstable, most of all where that element is among its competing phases.", "Plain r²SCAN's moments in the antiferromagnetic metals that we tested were about right where the measured ones are large, but 1 to 2 μB too high where those are about 2 μB or less. Plain r²SCAN also gives moments, small or large, to many metals that have no magnetic order."], "caution": "Some of these results are doubtful; see the notes after them.", "values": {"magnetic_order": "antiferromagnetic", "kind_of_order_is_decided_in_this_method": true, "net_moment_μB_per_formula_unit": 0.0, "site_moments_μB": {"Co": [1.52, -1.52]}, "list_of_orders": [{"order": "spins opposed in 2/3 of the Co–Co pairs at 5.17 Å and 1/3 at 7.38 Å", "energy_meV_per_magnetic_atom": -27}, {"order": "the ground state's order (spins opposed in 1/3 of the Co–Co pairs at 5.17 Å and all at 7.38 Å)", "energy_meV_per_magnetic_atom": -25}, {"order": "spins opposed in 1/3 of the Co–Co pairs at 5.17 Å and 2/3 at 7.38 Å", "energy_meV_per_magnetic_atom": -25}, {"order": "spins opposed in 2/3 of the Co–Co pairs at 5.17 Å and none at 7.38 Å", "energy_meV_per_magnetic_atom": -19.5}, {"order": "parallel spins", "energy_meV_per_magnetic_atom": 0}, {"order": "spins opposed in all of the Co–Co pairs at 5.17 Å and all at 7.38 Å", "energy_meV_per_magnetic_atom": 21}]}, "structure": {"cell": {"a": 5.247, "c": 12.611}, "sites": [["Zr", "6c", 0, 0, 0.3733], ["Co", "3a", 0, 0, 0], ["Al", "9d", 0.5, 0, 0.5]], "relaxed_in": "r²SCAN", "starting_structure": "a calculated one from the Materials Project"}, "ground_state": {"method": "r²SCAN", "program": "dft", "energy_above_hull_meV_per_atom": 16}, "notes_on_the_results": {"notes": ["By their coarse meshes of k-points, the list's energies can be several meV off.", "Another structure of this formula, one from Alexandria in space group P6_3/mmc, lies 12 meV per atom below the crystal.", "Spins are opposed in 1/3 of the Co–Co pairs at 5.18 Å and in 2/3 at 5.25 Å. The spins form alternating (101) layers, 4.3 Å apart.", "This is the lowest state found from nine collinear starts. The list's distances and energies, per Co, are from rougher runs with fewer k-points, on the structure relaxed from parallel spins. With the two compared states relaxed and with the full k-points, this state lies 43 meV per Co below parallel spins. The order that is lowest in the list ends 3.1 meV per Co above this one. The list leaves out further states, from −15.0 up.", "By our own fit to the orders' energies, the couplings compete. So a non-collinear order, which this search leaves out, may be lower."]}}